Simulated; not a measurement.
{"formula": "Gd6RuSi2S14", "space_group": "P3", "property": "electric field gradients and quadrupole couplings", "method": {"name": "r²SCAN", "program": "dft", "known_error": "In our tests on 74 crystals, none a known magnet or with a U, 83 quadrupole couplings lay typically 10% from the measured ones, but small ones can be far off, and in four salts with nearly degenerate d orbitals Fe's Mössbauer splittings were mostly 1.6 to 3 times too large."}, "notes": ["The gradients are for atoms at rest. Vzz is the tensor's principal value of largest size. A coupling is the size of eQVzz/h, for the isotope's tabulated quadrupole moment Q (Stone, IAEA, INDC(NDS)-0833, 2021). A site's number counts its element's sites in the structure's order.", "Spin–orbit coupling is left out, which can move the gradients at and beside Gd. In our tests it moved some heavy elements' by next to nothing, and Bi's in Bi₂Se₃ by over half.", "The gradient at Gd1 and Gd2 is less sure than the known error says: in our tests on three metals, Gd's was 0.4 to 1.6 times the measured one.", "The gradients are those of the magnetic state, whose order, uneven filling of the orbitals or slight distortion can give a site a gradient or an asymmetry that the structure's symmetry forbids. Where it makes a site's atoms differ, the largest is given. An NQR line leaves out the hyperfine field of that order, which would split it.", "The remaining notes are on the crystal's structure and ground state.", "The gap in r²SCAN is typically 20 to 30% too narrow, by our tests.", "r²SCAN can choose the wrong magnetic order, or give one to a crystal that really has none."], "caution": "Some of these results are doubtful; see the notes after them.", "values": {"sites": {"Gd1": {"Vzz_1e21_V_per_m2": 10.3, "asymmetry": 0.92, "isotope": "155Gd", "quadrupole_coupling_size_MHz": 316, "highest_NQR_line_MHz": 179}, "Gd2": {"Vzz_1e21_V_per_m2": -13.1, "asymmetry": 0.85, "isotope": "155Gd", "quadrupole_coupling_size_MHz": 403, "highest_NQR_line_MHz": 224}, "Ru": {"Vzz_1e21_V_per_m2": -0.34, "asymmetry": 0.08, "isotope": "101Ru", "quadrupole_coupling_size_MHz": 3.8, "highest_NQR_line_MHz": 1.14}, "Si1": {"Vzz_1e21_V_per_m2": -0.9, "asymmetry": 0.0}, "Si2": {"Vzz_1e21_V_per_m2": -0.92, "asymmetry": 0.0}, "S1": {"Vzz_1e21_V_per_m2": 8.83, "asymmetry": 0.0, "Vzz_axis": "along c (towards a neighbouring Si)", "isotope": "33S", "quadrupole_coupling_size_MHz": 14.8, "highest_NQR_line_MHz": 7.41}, "S2": {"Vzz_1e21_V_per_m2": 9.06, "asymmetry": 0.0, "Vzz_axis": "along c (towards a neighbouring Si)", "isotope": "33S", "quadrupole_coupling_size_MHz": 15.2, "highest_NQR_line_MHz": 7.6}, "S3": {"Vzz_1e21_V_per_m2": 6.71, "asymmetry": 0.32, "Vzz_axis": "towards a neighbouring Ru", "isotope": "33S", "quadrupole_coupling_size_MHz": 11.3, "highest_NQR_line_MHz": 5.72}, "S4": {"Vzz_1e21_V_per_m2": 9.79, "asymmetry": 0.17, "Vzz_axis": "towards a neighbouring Si", "isotope": "33S", "quadrupole_coupling_size_MHz": 16.4, "highest_NQR_line_MHz": 8.25}, "S5": {"Vzz_1e21_V_per_m2": 6.67, "asymmetry": 0.36, "Vzz_axis": "towards a neighbouring Ru", "isotope": "33S", "quadrupole_coupling_size_MHz": 11.2, "highest_NQR_line_MHz": 5.71}, "S6": {"Vzz_1e21_V_per_m2": 9.52, "asymmetry": 0.23, "Vzz_axis": "towards a neighbouring Si", "isotope": "33S", "quadrupole_coupling_size_MHz": 16.0, "highest_NQR_line_MHz": 8.06}}}, "structure": {"cell": {"a": 9.904, "c": 5.685}, "sites": [["Gd", "3d", 0.127, 0.3541, 0], ["Gd", "3d", 0.356, 0.2285, 0.492], ["Ru", "1a", 0, 0, 0.2731], ["Si", "1b", "1/3", "2/3", 0.4065], ["Si", "1c", "2/3", "1/3", 0.9111], ["S", "1b", "1/3", "2/3", 0.7747], ["S", "1c", "2/3", "1/3", 0.2795], ["S", "3d", 0.0849, 0.2425, 0.4988], ["S", "3d", 0.1073, 0.5837, 0.2612], ["S", "3d", 0.2405, 0.1518, 0.0371], ["S", "3d", 0.5214, 0.1071, 0.7666]], "relaxed_in": "r²SCAN", "starting_structure": "a guess, made by putting other elements into another crystal's structure, and relaxing or resizing it with learned potentials"}, "ground_state": {"method": "r²SCAN", "program": "dft", "energy_above_hull_meV_per_atom": 0, "magnetic_order": "ferrimagnetic", "kind_of_order_is_decided_in_this_method": false}, "notes_on_the_results": {"notes": ["By Löwdin's projections, S2's p orbital along the axis of Vzz holds 1.37 electrons, and the two across it 1.68 each on average; S4's p orbital along the axis of Vzz holds 1.37 electrons, and the two across it 1.65 each on average; S6's p orbital along the axis of Vzz holds 1.38 electrons, and the two across it 1.66 each on average. These counts move charge from anions to cations, so they compare only between sites with like neighbours, and to about 0.03 electron. In our tests such counts followed large changes of a gradient, but not always those of about 10%.", "Where the asymmetry is near 1, Vzz's sign and axis say little.", "The remaining notes are on the crystal's structure and ground state.", "The magnetic order is undecided, since the lowest states are too close to rank with confidence.", "The gap depends on the order: in r²SCAN and on the same k-points, another state, with opposed spins and no net moment, has a gap that is 0.06 eV wider."]}, "run_times": {"this_property": ["r²SCAN single point with electric field gradients (23 atoms, 128 k-points, spin-polarised): 7.9 min on 16 vCPUs (Intel Xeon).", "r²SCAN single point (23 atoms, 128 k-points, spin-polarised): 9.6 min on 16 vCPUs (Intel Xeon).", "Together these used 4.6 vCPU-hours."]}}